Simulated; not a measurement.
{"material": "P4/mbm Mo₃B₂(110) on R-3c Ti₂O₃(11-20)", "family": "joints between two conductors", "design": {"substrate": "Ti2O3", "film": "Mo3B2", "fit": 1}, "method": "One abrupt interface between two stoichiometric slabs in vacuum, at 0 K, with the film strained to the substrate. Indices are on the axes of each space group's standard setting. Each crystal was relaxed beforehand in r²SCAN+rVV10 in VASP. The learned potential PET-MAD ranked its faces and endings, and with D3 chose the arrangement, and but for magnetic metals and some other magnets set the film's thinning and inner displacements and each slab's far face, which DFT holds as they are. r²SCAN+rVV10 in our DFT code (PAW, 480 eV, dipole correction) relaxed up to 6 Å on each side of the interface, and the same atoms of each slab alone, for up to three pairs of endings. The values are those of the pair with the highest work of separation less the cost of its two cuts, which is the potential's less what the bare slabs gain in DFT.", "check_against_measurements": {"summary": "The works were compared with published values for 30 pairs. The 6 pairs of solid elements, whose values rest on estimated surface energies, were 0.27 J/m² off (root mean square), but the 24 of a metal on a carbide, nitride or boride, mostly measured as liquid drops and then raised by 28% (the median by which the solid metals' calculated surface energies exceed their liquids' measured surface tensions), were 1.3 J/m² too high on average, and their differences hardly beat predicting none (1.15 against 1.26 J/m²). The work functions of 41 faces, nearly all of elements, were 0.31 eV off, and 0.11 eV too low on average. Works between other compounds, and the distance, are unchecked. About a fifth of the library was added after this comparison: most of its magnets, ordered alloys and semimetals, every crystal of over 24 atoms, and those with Pr, Nd or a noble gas.", "properties": {"work of separation": {"bar": "missed, with an error in a change of 1.18 J/m², against a bar of 0.45 and 1.44 for predicting no change", "least_change_taken_as_resolved": "1.45 J/m²"}, "contact potential": {"bar": "missed, with an error in a change of 0.41 eV, against a bar of 0.30 and 0.82 for predicting no change", "least_change_taken_as_resolved": "0.45 eV"}}}, "warnings": ["Nothing tests how far the two crystals would react in time, or whether this interface could be grown. Other faces, endings or oxygen contents can give very different values."], "caution": "Some of these results are doubtful; see the notes after them.", "substrate": {"formula": "Ti2O3", "space_group": "R-3c", "lattice_lengths_A": [5.09, 5.09, 13.769], "face": "(11-20)", "cells_in_the_ending": 1, "outer_planes_before_relaxing": "O₃, Ti₄ at 0.9 Å, O₃ at 1.8 Å, O₃ at 2.6 Å", "on_the_relaxed_bare_face": "each element's outermost atom lies at a depth of 0.0 Å for O and 0.8 Å for Ti", "bare_work_function_eV": 3.82}, "film": {"formula": "Mo3B2", "space_group": "P4/mbm", "lattice_lengths_A": [6.01, 6.01, 3.142], "face": "(110)", "cells_in_the_ending": 1, "outer_planes_before_relaxing": "Mo, Mo₂ at 0.7 Å, Mo at 1.3 Å, B at 1.8 Å", "on_the_relaxed_bare_face": "each element's outermost atom lies at a depth of 0.0 Å for Mo and 1.6 Å for B", "note": "The lattice lengths are the unstrained crystal's, and the bare levels the strained film's.", "bare_work_function_eV": 4.87}, "fit": "3 cells of Mo₃B₂(110) on 2 of Ti₂O₃(11-20), with [1-1-1] along [1-100], in 80.9 Å² and 190 atoms; the film is strained by +4.1% and −3.0% in the plane and −0.2% along its normal", "values": {"work_of_separation_J_per_m2": 2.69, "shortest_distance_across_A": 1.96, "contact_potential_eV": 1.05}, "standard_errors": {"work_of_separation_J_per_m2": 0.09, "contact_potential_eV": 0.09, "shortest_distance_across_A": 0.28}, "definitions": {"work_of_separation_J_per_m2": "The energy to part the interface into two relaxed slabs, with the film still strained.", "shortest_distance_across_A": "The shortest distance between an atom of the substrate and one of the film.", "contact_potential_eV": "The film's work function less the substrate's, on the bare faces that join.", "standard_errors": "Rough allowances for tied endings, a field in a slab, charge in r²SCAN's bands or a semimetal's gap on the k-mesh. They aren't statistical, and leave out the method's own error."}, "search": ["the learned potential PET-MAD, with D3's dispersion, relaxed 30 placings of 3 pairs of endings, and has a work of separation of 3.04 J/m² for this one", "Ti₂O₃ ends, before relaxing and in one cell of its face, in O₃, Ti₄ at 0.9 Å, O₃ at 1.8 Å, O₃ at 2.6 Å", "Mo₃B₂ ends, before relaxing and in one cell of its face, in Mo, Mo₂ at 0.7 Å, Mo at 1.3 Å, B at 1.8 Å"], "other_endings": ["in the same DFT with Mo₃B₂ ending in B, Mo at 0.5 Å, Mo₂ at 1.2 Å, Mo at 1.8 Å, which ranks 0.03 J/m² behind: contact potential +1.22 eV and work of separation 2.87 J/m², with a bare work function of 5.04 eV for Mo₃B₂ and B–O nearest across (its joined cell's furthest atom, of B, moved 1.48 Å; less sure, for a rearranged joined cell)", "in the same DFT with Mo₃B₂ ending in B, Mo₂B₂ at 1.0 Å, B at 1.9 Å, Mo at 2.4 Å, which ranks 0.60 J/m² behind: contact potential +1.24 eV and work of separation 2.09 J/m², with a bare work function of 5.06 eV for Mo₃B₂ and Mo–O nearest across (its joined cell's furthest atom, of O, moved 1.40 Å; less sure, for a rearranged joined cell)", "another pair of endings ties with the first, in this ranking or in the potential's alone, so its values could have come first"], "bonding": "shortest distance across 1.96 Å (Mo–O, the film's atom first); contacts within 1.17 times their covalent radii and 0.7 Å of both atoms' shortest: Mo–O 9.9 per nm² at 1.96–2.32 Å, Mo–Ti 9.9 per nm² at 2.55–3.09 Å", "structure": {"cell_A": [[-4.754, 7.425, 0.0], [-6.145, -7.425, 0.0], [0.0, 0.0, 38.4]], "symbols": "O O O Ti Ti Ti Ti O O O O O O Ti Ti Ti Ti O O O O O O Ti Ti Ti Ti O O O O O O Ti Ti Ti Ti O O O O O O Ti Ti Ti Ti O O O O O O Ti Ti Ti Ti O O O O O O Ti Ti Ti Ti O O O O O O Ti Ti Ti Ti O O O O O O Ti Ti Ti Ti O O O O O O Ti Ti Ti Ti O O O B Mo Mo B B B Mo Mo Mo Mo B Mo Mo B B B Mo Mo Mo Mo B Mo Mo B B B Mo Mo Mo Mo B Mo Mo B B B Mo Mo Mo Mo B Mo Mo B B B Mo Mo Mo Mo B Mo Mo B B B Mo Mo Mo Mo B Mo Mo B B B Mo Mo Mo Mo B Mo Mo B B B Mo Mo Mo Mo B Mo Mo B B B Mo Mo Mo Mo", "substrate_atoms": 100, "positions_from_the_learned_potential_A": [[-5.62, -1.86, 6.77], [-3.26, 3.03, 6.95], [-1.83, 0.68, 6.95], [-7.08, -1.09, 7.6], [-3.58, 1.18, 7.81], [-3.46, 4.8, 7.6], [-7.66, -4.9, 7.81], [-7.64, -3.0, 8.4], [-9.05, -0.72, 8.4], [-5.97, -5.57, 8.58], [-2.55, 1.86, 9.33], [-6.38, -0.7, 9.38], [-4.17, 4.41, 9.38], [-4.23, 2.56, 10.24], [-6.73, -2.56, 10.17], [-0.86, 1.15, 10.24], [-9.97, -1.15, 10.17], [-4.49, 0.66, 11.01], [-6.76, -4.37, 11.01], [-8.35, -1.86, 11.13], [-5.62, -1.86, 11.78], [-3.3, 3.02, 11.94], [-1.8, 0.69, 11.94], [-7.25, -1.15, 12.74], [-3.65, 1.15, 12.74], [-3.3, 4.87, 12.74], [-7.6, -4.87, 12.74], [-7.6, -3.02, 13.51], [-9.1, -0.69, 13.52], [-5.96, -5.56, 13.65], [-2.56, 1.85, 14.32], [-6.33, -0.65, 14.43], [-4.21, 4.38, 14.44], [-4.17, 2.56, 15.32], [-6.79, -2.53, 15.28], [-0.93, 1.13, 15.22], [-9.89, -1.2, 15.31], [-4.54, 0.74, 16.13], [-6.75, -4.38, 15.89], [-8.32, -1.82, 16.02], [-5.73, -1.71, 16.83], [-3.28, 3.0, 17.0], [-1.83, 0.73, 16.87], [-7.09, -1.01, 18.22], [-3.89, 1.31, 18.16], [-3.49, 4.57, 18.33], [-7.63, -4.83, 17.82], [-7.55, -2.93, 18.35], [-9.14, -0.91, 18.37], [-5.12, 2.78, 18.8], [-4.93, 5.56, 6.77], [-3.96, -4.4, 6.95], [-7.28, 0.68, 6.95], [-1.63, -1.09, 7.6], [-9.03, 1.18, 7.81], [-4.16, -2.62, 7.6], [-6.97, 2.52, 7.81], [-6.95, 4.43, 8.4], [-3.6, -0.72, 8.4], [-5.27, 1.85, 8.58], [-8.0, 1.86, 9.33], [-0.93, -0.7, 9.38], [-4.87, -3.02, 9.38], [-4.93, -4.86, 10.24], [-6.03, 4.86, 10.17], [-6.31, 1.15, 10.24], [-4.52, -1.15, 10.17], [-9.94, 0.66, 11.01], [-6.06, 3.05, 11.01], [-2.9, -1.86, 11.13], [-4.93, 5.57, 11.78], [-3.99, -4.4, 11.94], [-7.25, 0.69, 11.94], [-1.8, -1.15, 12.74], [-9.1, 1.15, 12.74], [-4.0, -2.56, 12.74], [-6.9, 2.56, 12.74], [-6.91, 4.4, 13.52], [-3.64, -0.68, 13.53], [-5.28, 1.85, 13.7], [-8.0, 1.86, 14.33], [-0.89, -0.73, 14.49], [-4.89, -2.97, 14.5], [-4.83, -4.82, 15.29], [-6.04, 4.78, 15.28], [-6.39, 1.15, 15.34], [-4.52, -1.04, 15.27], [-9.93, 0.67, 15.9], [-6.04, 3.0, 16.06], [-2.91, -1.84, 16.13], [-4.85, 5.41, 16.86], [-3.9, -4.42, 16.92], [-7.23, 0.71, 17.08], [-1.64, -1.08, 17.57], [-9.12, 0.97, 17.83], [-4.19, -2.52, 17.68], [-6.93, 2.56, 18.06], [-7.1, 4.5, 18.46], [-3.48, -0.63, 18.45], [-5.93, -5.52, 18.03], [-0.81, 0.62, 31.63], [-2.97, 0.27, 30.91], [-5.45, 5.93, 30.91], [-3.51, 2.56, 30.84], [-4.91, 3.64, 30.84], [-0.81, 0.62, 29.92], [-5.23, 1.87, 29.49], [-10.01, -0.61, 28.82], [-2.5, 1.87, 28.83], [-1.83, -0.61, 28.19], [-4.21, 3.1, 27.65], [-6.39, 2.74, 26.71], [-4.08, 0.99, 26.71], [-0.05, 0.07, 26.71], [-1.56, 1.18, 26.71], [-4.21, 3.1, 25.75], [-1.83, -0.61, 25.24], [-2.52, 1.87, 24.6], [-10.0, -0.62, 24.6], [-5.23, 1.86, 23.93], [-0.82, 0.62, 23.45], [-3.05, 0.27, 22.5], [-5.43, 5.93, 22.46], [-3.5, 2.54, 22.49], [-4.99, 3.65, 22.44], [-0.77, 0.62, 21.62], [-5.22, 1.88, 20.96], [-10.02, -0.63, 20.26], [-2.46, 1.98, 20.4], [-1.9, -0.45, 20.0], [-2.86, -1.85, 31.63], [-5.02, -2.2, 30.91], [-7.5, 3.45, 30.91], [-5.55, 0.09, 30.84], [-6.96, 1.17, 30.84], [-2.86, -1.85, 29.92], [-7.28, -0.61, 29.49], [-5.91, 4.34, 28.82], [-4.55, -0.61, 28.83], [-3.88, -3.08, 28.19], [-6.25, 0.63, 27.65], [-8.44, 0.26, 26.71], [-6.13, -1.48, 26.71], [-2.1, -2.4, 26.71], [-3.61, -1.29, 26.71], [-6.26, 0.63, 25.75], [-3.88, -3.08, 25.24], [-4.56, -0.61, 24.59], [-5.9, 4.34, 24.59], [-7.26, -0.6, 23.96], [-2.85, -1.85, 23.42], [-5.05, -2.21, 22.48], [-7.43, 3.46, 22.49], [-5.47, 0.09, 22.42], [-6.96, 1.2, 22.46], [-2.84, -1.84, 21.54], [-7.24, -0.61, 21.14], [-5.89, 4.33, 20.21], [-4.61, -0.65, 20.23], [-3.85, -3.21, 20.03], [-4.9, -4.33, 31.63], [-7.07, -4.68, 30.91], [-9.55, 0.98, 30.91], [-7.6, -2.39, 30.84], [-9.01, -1.31, 30.84], [-4.9, -4.33, 29.92], [-3.18, 4.34, 29.49], [-7.96, 1.86, 28.82], [-6.6, -3.08, 28.83], [-5.93, -5.56, 28.19], [-8.3, -1.85, 27.65], [-4.34, 5.21, 26.71], [-8.17, -3.96, 26.71], [-4.14, -4.88, 26.71], [-5.66, -3.77, 26.71], [-8.3, -1.85, 25.75], [-5.92, -5.56, 25.24], [-6.61, -3.08, 24.6], [-7.94, 1.86, 24.6], [-3.2, 4.34, 23.98], [-4.9, -4.32, 23.45], [-7.1, -4.66, 22.52], [-9.52, 0.96, 22.51], [-7.53, -2.41, 22.46], [-9.06, -1.27, 22.46], [-4.96, -4.33, 21.62], [-3.21, 4.35, 21.19], [-8.03, 1.75, 20.37], [-6.62, -3.07, 20.24], [-5.94, -5.56, 20.02]], "relaxed_positions_A": [[-5.62, -1.86, 6.77], [-3.26, 3.03, 6.95], [-1.83, 0.68, 6.95], [-7.08, -1.09, 7.6], [-3.58, 1.18, 7.81], [-3.46, 4.8, 7.6], [-7.66, -4.9, 7.81], [-7.64, -3.0, 8.4], [-9.05, -0.72, 8.4], [-5.97, -5.57, 8.58], [-2.55, 1.86, 9.33], [-6.38, -0.7, 9.38], [-4.17, 4.41, 9.38], [-4.23, 2.56, 10.24], [-6.73, -2.56, 10.17], [-0.86, 1.15, 10.24], [-9.97, -1.15, 10.17], [-4.49, 0.66, 11.01], [-6.76, -4.37, 11.01], [-8.35, -1.86, 11.13], [-5.62, -1.86, 11.78], [-3.3, 3.02, 11.94], [-1.8, 0.69, 11.94], [-7.25, -1.15, 12.74], [-3.65, 1.15, 12.74], [-3.3, 4.87, 12.74], [-7.6, -4.87, 12.74], [-7.6, -3.02, 13.51], [-9.1, -0.69, 13.52], [-5.95, -5.55, 13.65], [-2.55, 1.84, 14.31], [-6.36, -0.67, 14.44], [-4.18, 4.39, 14.45], [-4.16, 2.54, 15.29], [-6.8, -2.54, 15.29], [-0.9, 1.15, 15.23], [-9.9, -1.17, 15.32], [-4.53, 0.73, 16.1], [-6.75, -4.39, 15.93], [-8.32, -1.82, 16.07], [-5.74, -1.75, 16.82], [-3.23, 2.99, 16.94], [-1.82, 0.73, 16.9], [-7.18, -1.06, 18.18], [-3.82, 1.4, 18.15], [-3.58, 4.5, 18.33], [-7.61, -4.84, 17.83], [-7.56, -2.96, 18.38], [-9.21, -0.92, 18.38], [-5.05, 3.12, 18.58], [-4.93, 5.56, 6.77], [-3.96, -4.4, 6.95], [-7.28, 0.68, 6.95], [-1.63, -1.09, 7.6], [-9.03, 1.18, 7.81], [-4.16, -2.62, 7.6], [-6.97, 2.52, 7.81], [-6.95, 4.43, 8.4], [-3.6, -0.72, 8.4], [-5.27, 1.85, 8.58], [-8.0, 1.86, 9.33], [-0.93, -0.7, 9.38], [-4.87, -3.02, 9.38], [-4.93, -4.86, 10.24], [-6.03, 4.86, 10.17], [-6.31, 1.15, 10.24], [-4.52, -1.15, 10.17], [-9.94, 0.66, 11.01], [-6.06, 3.05, 11.01], [-2.9, -1.86, 11.13], [-4.93, 5.57, 11.78], [-3.99, -4.4, 11.94], [-7.25, 0.69, 11.94], [-1.8, -1.15, 12.74], [-9.1, 1.15, 12.74], [-4.0, -2.56, 12.74], [-6.9, 2.56, 12.74], [-6.91, 4.4, 13.51], [-3.64, -0.68, 13.53], [-5.28, 1.85, 13.69], [-7.99, 1.86, 14.32], [-0.89, -0.72, 14.48], [-4.88, -2.97, 14.5], [-4.83, -4.84, 15.28], [-6.04, 4.81, 15.25], [-6.4, 1.16, 15.34], [-4.53, -1.04, 15.28], [-9.91, 0.68, 15.95], [-6.04, 3.02, 16.02], [-2.91, -1.85, 16.15], [-4.88, 5.47, 16.83], [-3.9, -4.41, 16.95], [-7.2, 0.71, 17.08], [-1.66, -1.05, 17.56], [-9.05, 1.03, 17.87], [-4.2, -2.49, 17.68], [-6.88, 2.66, 17.99], [-7.12, 4.59, 18.51], [-3.58, -0.61, 18.46], [-5.93, -5.55, 18.1], [-0.83, 0.57, 31.72], [-2.99, 0.21, 31.01], [-5.47, 5.87, 31.0], [-3.52, 2.5, 30.94], [-4.93, 3.58, 30.93], [-0.82, 0.57, 30.01], [-5.25, 1.81, 29.58], [-10.03, -0.67, 28.92], [-2.52, 1.81, 28.92], [-1.85, -0.67, 28.28], [-4.22, 3.04, 27.74], [-6.41, 2.68, 26.8], [-4.09, 0.94, 26.8], [-0.06, 0.01, 26.8], [-1.58, 1.13, 26.8], [-4.22, 3.04, 25.85], [-1.84, -0.67, 25.33], [-2.53, 1.81, 24.69], [-10.01, -0.67, 24.69], [-5.25, 1.81, 24.04], [-0.82, 0.56, 23.52], [-3.06, 0.21, 22.58], [-5.43, 5.89, 22.53], [-3.49, 2.48, 22.58], [-5.0, 3.62, 22.54], [-0.79, 0.58, 21.67], [-5.24, 1.79, 21.2], [-9.99, -0.68, 20.29], [-2.52, 1.89, 20.42], [-1.92, -0.54, 20.08], [-2.87, -1.91, 31.72], [-5.04, -2.26, 31.01], [-7.52, 3.39, 31.0], [-5.57, 0.03, 30.94], [-6.98, 1.11, 30.93], [-2.87, -1.91, 30.01], [-7.29, -0.67, 29.58], [-5.93, 4.28, 28.92], [-4.57, -0.67, 28.92], [-3.9, -3.14, 28.28], [-6.27, 0.57, 27.74], [-8.46, 0.2, 26.8], [-6.14, -1.54, 26.8], [-2.11, -2.46, 26.8], [-3.63, -1.35, 26.8], [-6.27, 0.57, 25.85], [-3.89, -3.14, 25.33], [-4.58, -0.67, 24.69], [-5.92, 4.28, 24.68], [-7.28, -0.67, 24.06], [-2.87, -1.91, 23.5], [-5.07, -2.28, 22.55], [-7.44, 3.4, 22.57], [-5.5, -0.01, 22.55], [-7.01, 1.13, 22.58], [-2.87, -1.9, 21.65], [-7.28, -0.68, 21.24], [-5.92, 4.21, 20.26], [-4.63, -0.63, 20.27], [-3.87, -3.24, 20.1], [-4.92, -4.38, 31.72], [-7.09, -4.74, 31.01], [-9.57, 0.92, 31.0], [-7.62, -2.45, 30.94], [-9.02, -1.37, 30.93], [-4.92, -4.38, 30.01], [-3.2, 4.28, 29.58], [-7.98, 1.8, 28.92], [-6.61, -3.14, 28.92], [-5.94, -5.62, 28.28], [-8.32, -1.91, 27.74], [-4.36, 5.15, 26.8], [-8.19, -4.01, 26.8], [-4.16, -4.94, 26.8], [-5.68, -3.82, 26.8], [-8.32, -1.91, 25.85], [-5.94, -5.62, 25.33], [-6.63, -3.14, 24.69], [-7.97, 1.81, 24.69], [-3.21, 4.28, 24.07], [-4.92, -4.38, 23.53], [-7.11, -4.73, 22.57], [-9.51, 0.92, 22.58], [-7.55, -2.49, 22.55], [-9.09, -1.32, 22.55], [-4.95, -4.4, 21.69], [-3.22, 4.3, 21.26], [-7.94, 1.73, 20.39], [-6.64, -3.09, 20.28], [-5.93, -5.62, 20.07]], "largest_force_eV_per_A": 0.019}, "notes_on_the_results": {"warnings": ["The joined cell has rearranged, moving an atom of O in Ti₂O₃ by 1.3 Å, and another search could end elsewhere."]}, "run_times": ["structure search with the learned potential PET-MAD and D3 (190 atoms): 439 s on 16 vCPUs (AMD EPYC).", "r²SCAN+rVV10 relaxation of a slab in our DFT code, 8 runs (90 to 190 atoms): 75 to 1,775 s each on 16 vCPUs (Intel Xeon).", "r²SCAN+rVV10 single point of a slab in our DFT code, 7 runs (90 to 190 atoms): 65 to 907 s each on 16 vCPUs (Intel Xeon)."]}